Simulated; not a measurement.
{"formula": "C22H16O2", "space_group": "Pc", "property": "spin–orbit splittings at the band edges", "method": {"name": "r²SCAN with spin–orbit coupling", "program": "dft", "known_error": "In our tests on 11 semiconductors with no atom heavier than tellurium, r²SCAN's split-off energies were typically 5% under the measured ones (in Carrier and Wei, arXiv:cond-mat/0403409), while its gaps are usually too narrow, and its spin splittings have had only one test against measurement (Sakano et al., arXiv:1205.3005)."}, "notes": ["The bands, and so the gap, were made self-consistent with spin–orbit coupling, with no atom moved.", "Coordinates of k are in the reciprocal axes of the conventional cell.", "The remaining notes are on the crystal's structure and ground state.", "In a crystal of molecules, the gap in r²SCAN+rVV10 was typically 35 to 45% narrower than by G₀W₀ in our tests."], "values": {"r²SCAN_gap_without_the_coupling_eV": 2.38, "r²SCAN_gap_with_the_coupling_eV": 2.38, "valence_top_at": "zone-boundary point k = (0.5, 0, 0)", "conduction_bottom_at": "zone-boundary point k = (0.5, 0.5, 0)", "valence_spin_splitting_meV": 0, "valence_spin_splitting_coefficient_α_eV_Å": "under 0.05", "conduction_spin_splitting_meV": 0, "conduction_spin_splitting_coefficient_α_eV_Å": "under 0.05"}, "structure": {"cell": {"a": 15.93, "b": 7.058, "c": 6.86, "beta": 103.18}, "sites": [["C", "2a", 0, 0.0382, 0], ["C", "2a", -0.0004, 0.4041, 0.8448], ["C", "2a", 0.0762, 0.124, 0.9912], ["C", "2a", 0.0769, 0.3099, 0.9121], ["C", "2a", 0.1589, 0.3981, 0.8972], ["C", "2a", 0.169, 0.4089, 0.3985], ["C", "2a", 0.2289, 0.2815, 0.874], ["C", "2a", 0.2471, 0.3234, 0.3763], ["C", "2a", 0.3031, 0.3629, 0.8517], ["C", "2a", 0.3802, 0.2609, 0.8171], ["C", "2a", 0.4464, 0.2048, 0.1831], ["C", "2a", 0.4565, 0.2604, 0.9946], ["C", "2a", 0.5173, 0.1912, 0.3437], ["C", "2a", 0.5387, 0.304, 0.9694], ["C", "2a", 0.5993, 0.2326, 0.317], ["C", "2a", 0.6098, 0.2887, 0.1297], ["C", "2a", 0.7645, 0.1398, 0.8654], ["C", "2a", 0.7646, 0.3263, 0.7917], ["C", "2a", 0.8406, 0.0444, 0.9339], ["C", "2a", 0.8406, 0.4142, 0.784], ["C", "2a", 0.9201, 0.1313, 0.9304], ["C", "2a", 0.9202, 0.3192, 0.8524], ["H", "2a", -0.0001, 0.1035, 0.5614], ["H", "2a", -0.0014, 0.4555, 0.2795], ["H", "2a", 0.1189, 0.3124, 0.4186], ["H", "2a", 0.1368, 0.0512, 0.0477], ["H", "2a", 0.2242, 0.1288, 0.8678], ["H", "2a", 0.3603, 0.1153, 0.777], ["H", "2a", 0.3825, 0.1731, 0.2045], ["H", "2a", 0.3993, 0.3248, 0.6886], ["H", "2a", 0.5085, 0.1465, 0.4891], ["H", "2a", 0.5469, 0.3494, 0.8236], ["H", "2a", 0.6549, 0.2221, 0.4418], ["H", "2a", 0.6737, 0.3191, 0.1077], ["H", "2a", 0.7036, 0.0724, 0.8678], ["H", "2a", 0.7038, 0.4001, 0.7416], ["H", "2a", 0.8407, 0.0989, 0.4916], ["H", "2a", 0.841, 0.4426, 0.226], ["O", "2a", 0.2638, 0.1551, 0.3742], ["O", "2a", 0.3128, 0.4472, 0.3553]], "relaxed_in": "r²SCAN+rVV10", "starting_structure": "a measured one from the Crystallography Open Database"}, "ground_state": {"method": "r²SCAN+rVV10", "program": "dft", "energy_above_hull_meV_per_atom": 179, "magnetic_order": "none"}, "notes_on_the_results": {"notes": ["Without the coupling, neither edge is a threefold level that lies clear of the other bands, so no split-off energy is given.", "Spins at the valence edge: the band's two branches lie within 1 meV of each other. Near the zone-boundary point k = (0.5, 0, 0) they have no splitting that is linear in k, or one with a coefficient under 0.05 eV Å.", "Spins at the conduction edge: the band's two branches lie within 1 meV of each other. Near the zone-boundary point k = (0.5, 0.5, 0) they have no splitting that is linear in k, or one with a coefficient under 0.05 eV Å."]}, "run_times": {"this_property": ["r²SCAN single point, 2 runs (80 atoms): 26 s (18 k-points) and 57 s (60 k-points) on 16 vCPUs (Intel Xeon).", "r²SCAN single point with band energies, 2 runs (80 atoms, 18 k-points): 47 s (bands at 26 k-points) and 87 s (bands at 60 k-points) on 16 vCPUs (Intel Xeon).", "r²SCAN+SOC single point with band energies (80 atoms, 18 k-points, with a search for the band edges over many further k-points): 4.9 min on 16 vCPUs (Intel Xeon).", "Together these used 2.3 vCPU-hours."]}}